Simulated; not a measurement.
{"formula": "LaAu2Sn", "space_group": "P6_3/mmc", "property": "relaxed structure and formation energy", "method": {"name": "r²SCAN", "program": "dft", "known_error": "On alloys and other crystals with few anions or none in our tests, it missed measured formation enthalpies by 0.05 eV per atom and volumes by 1.5% on average. Its competing phases and elements may have used one too. Put on one zero, their energies agreed within 0.13 meV per atom in nine of ten, but about one magnetic run in fifty ended in another state."}, "notes": ["A learned potential took the relaxation's first steps, and DFT finished it. No distortion of lower symmetry was looked for, except any that an order of spins or orbitals brings, so the crystal may be unstable against one.", "The values with spin–orbit coupling rest on a further run, with no atom moved. All the others leave it out.", "The hull is built from a list of measured and predicted phases of these elements, in the same method. Most of those were relaxed by a learned potential and then loosely by DFT, which in a few left the potential's cell as it was.", "In our tests the cohesive energies of 22 transition metals missed by 0.4 eV per atom on average, and a compound carries its elements' errors in proportion.", "The states at the Fermi level are averaged over about 0.1 eV.", "The formation energy is relative to double hcp La, fcc Au and grey Sn.", "r²SCAN puts grey tin, the reference for Sn, about 0.1 eV per atom too far below white tin, the metal (against the real difference in Mehl et al., arXiv:2010.07168). So a metal's formation energy can be about 0.1 eV too high for each Sn atom, as our fit to measured intermetallics also finds, with a wide scatter. That changes its energy above the hull only where elemental Sn is a competing phase."], "structure": {"cell": {"a": 4.76, "c": 9.847}, "sites": [["La", "2c", "1/3", "2/3", 0.25], ["Au", "4f", "1/3", "2/3", 0.5975], ["Sn", "2a", 0, 0, 0]], "relaxed_in": "r²SCAN", "before_relaxation": {"source": "a calculated one from the Open Quantum Materials Database", "space_group": "P6_3/mmc", "cell": {"a": 4.811, "c": 9.739}, "sites": [["La", "2c", "1/3", "2/3", 0.25], ["Au", "4f", "1/3", "2/3", 0.5973], ["Sn", "2a", 0, 0, 0]]}}, "values": {"formation_energy_eV_per_atom": -0.779, "energy_above_hull_meV_per_atom": 1, "cohesive_energy_eV_per_atom": 4.29, "band_gap_eV": 0.0, "states_at_fermi_level_per_eV_per_atom": 0.51, "unenhanced_sommerfeld_coefficient_mJ_per_K2_per_mol_of_atoms": 1.2, "density_g_per_cm3": 11.2, "volume_Å3_per_atom": 24.16, "magnetic_order": "none", "formation_energy_with_spin_orbit_eV_per_atom": -0.785, "band_gap_with_spin_orbit_eV": 0.0, "states_at_fermi_level_with_spin_orbit_per_eV_per_atom": 0.53, "dimensions_of_bonding": 3, "is_polar": false, "nearest_neighbours_Å": {"Au–Sn": 2.91, "La–Au": 3.13}, "neighbours": {"La": "8 Au (6 at 3.13 and 2 at 3.42 Å) and 6 Sn at 3.69 Å", "Au": "3 Sn at 2.91 Å, 4 Au (1 at 3.00 and 3 at 3.35 Å) and 4 La (3 at 3.13 and 1 at 3.42 Å)", "Sn": "6 Au at 2.91 Å and 6 La at 3.69 Å"}, "lowest_mixture_of_other_formulas": [{"formula": "LaAu2Sn2", "space_group": "P2_1/m", "share_of_atoms": 0.343, "formation_energy_eV_per_atom": -0.669, "structure_is_from": "our own calculations"}, {"formula": "LaAuSn", "space_group": "P6_3mc", "share_of_atoms": 0.338, "formation_energy_eV_per_atom": -0.956, "structure_is_from": "the Materials Project"}, {"formula": "La14Au51", "space_group": "P-6", "share_of_atoms": 0.319, "formation_energy_eV_per_atom": -0.712, "structure_is_from": "the Materials Project"}], "energy_above_that_mixture_meV_per_atom": 1}, "notes_on_the_results": {"notes": ["Another structure of this formula, one from the Materials Project in space group Fm-3m, lies 41 meV per atom above the crystal.", "The relaxed crystal is itself among the listed phases, one from OQMD.", "No lower state came from starting with parallel or opposed spins."]}, "run_times": {"relaxation_and_ground_state": ["The learned potential PET-MAD, first guess at the structure, which DFT may not use (8 atoms): 15 s on 4 vCPUs (Intel Xeon).", "r²SCAN single point, 7 runs (8 atoms): from 12 s (75 k-points, spin-polarised) to 22 s (256 k-points, spin-polarised, light settings) on 4 vCPUs (AMD EPYC), summing to 1.9 min.", "r²SCAN single point, 3 runs (16 atoms, 128 k-points, spin-polarised, light settings): 13 to 20 s each on 16 vCPUs (AMD EPYC), summing to 51 s.", "r²SCAN relaxation (8 atoms, 256 k-points, 6 steps): 27 s on 4 vCPUs (Intel Xeon).", "r²SCAN single point with band energies (8 atoms, 256 k-points, bands at 114 k-points): 28 s on 4 vCPUs (Intel Xeon).", "r²SCAN single point with density of states (8 atoms, 108 k-points, 864-point k-mesh for the density of states): 10 s on 4 vCPUs (AMD EPYC).", "r²SCAN+SOC single point with density of states (8 atoms, 108 k-points, 864-point k-mesh for the density of states): 18 s on 16 vCPUs (AMD EPYC).", "Together these used 32 vCPU-minutes."]}}